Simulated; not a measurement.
{"formula": "Mg5Ga2Al", "space_group": "P6_3/mmc", "property": "Bader charges", "method": {"name": "r²SCAN, with Bader's analysis of the density", "program": "our DFT code", "known_error": "In our tests on over 100 crystals, our DFT code's and VASP's mean charges of an element differed by 0.01 e in the median, and by about 0.3 e at most, in perchlorates, where our DFT code's match a calculation with all the electrons."}, "notes": ["Sites are numbered by element in the order of the structure's list, and are given only where an element's atoms differ by 0.05 e or more.", "A Bader charge is not an oxidation state: in a salt it's usually smaller, and in an alloy it also counts how the atoms share the space.", "Our own script averages the atoms' charges, and gives any maximum of the density on a bond between two like atoms of a non-metal or metalloid to those atoms.", "Electrons between the atoms, as in an electride, count as an atom's unless the density has a maximum there."], "structure": {"cell": {"a": 4.705, "c": 17.535}, "sites": [["Mg", "2c", "1/3", "2/3", 0.25], ["Mg", "4e", 0, 0, 0.1577], ["Mg", "4f", "1/3", "2/3", 0.0541], ["Ga", "4f", "1/3", "2/3", 0.6032], ["Al", "2d", "1/3", "2/3", 0.75]], "relaxed_in": "r²SCAN", "starting_structure": "a calculated one from the Alexandria database"}, "values": {"mean_charges_e": {"Mg": 1.41, "Ga": -2.66, "Al": -1.73}, "charges_of_unlike_sites_e": {"Mg1": 1.27, "Mg2": 1.47, "Mg3": 1.42}, "mean_basin_volumes_Å3": {"Mg": 8.5, "Ga": 45.3, "Al": 34.9}}, "ground_state": {"method": "r²SCAN", "program": "our DFT code", "energy_above_hull_meV_per_atom": 83, "magnetic_order": "none"}, "run_times": {"this_property": ["Our DFT code, r²SCAN single point with Bader charges (16 atoms, 363 k-points): 30 s on 4 vCPUs (AMD EPYC)."]}}